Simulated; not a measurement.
{"formula": "PbVO3Cl", "space_group": "Pnma", "property": "relaxed structure and ground state", "method": {"name": "r²SCAN0", "program": "dft", "in_general": "The crystal is relaxed with density functional theory in a plane-wave PAW code, using r²SCAN0, a hybrid of r²SCAN with a quarter of exact exchange, with spin. DFT starts from a learned potential's guess (PET-MAD or PET-OMat) where that lies near the starting structure, and from the starting structure too where the guess goes far. A few collinear magnetic orders are tried wherever a moment survives, and the relaxation keeps the starting symmetry unless such an order lowers it. All this is at 0 K, for perfectly ordered crystals, without zero-point energy, spin–orbit coupling, a Hubbard U or long-range dispersion forces. Here r²SCAN relaxes each crystal first and searches its magnetic orders. r²SCAN0 then relaxes it again on a coarser k-mesh, and its energy is corrected to the usual mesh by the change that r²SCAN shows between the two. In HSE06, where we tested it, that leaves an error of about 2 meV per atom in an insulator, and up to 20 in a metal. Where both functionals give a crystal no moments and a gap of over 0.15 eV, and r²SCAN shows that the coarser mesh displaces its structure, that is corrected in the same way.", "caveats": ["Here k is in the reciprocal axes of the conventional cell. r²SCAN0 is meant for wide gaps. In our tests, those that it put under 5 eV were 0.8 eV too wide on average.", "Spin–orbit coupling, which is left out, may narrow this gap. In our tests on 186 insulators with lead, pooled over methods from PBE and r²SCAN to hybrids and G₀W₀, it took 0.3 eV off the gap in the median, and up to 1.4."]}, "values": {"volume_Å3_per_atom": 16.09, "density_g_per_cm3": 5.88, "band_gap_eV": 4.31, "least_direct_gap_eV": 4.43, "magnetic_order": "none"}, "structure": {"cell": {"a": 10.204, "b": 5.237, "c": 7.225}, "sites": [["Pb", "4c", 0.1643, 0.25, 0.1195], ["V", "4c", 0.0281, 0.25, 0.5672], ["O", "4c", 0.137, 0.25, 0.7218], ["O", "8d", 0.0843, 0.0082, 0.3867], ["Cl", "4c", 0.3955, 0.25, 0.448]], "relaxed_in": "r²SCAN0", "starting_structure": "a measured one from the Crystallography Open Database", "before_relaxation": {"space_group": "Pnma", "cell": {"a": 10.022, "b": 5.287, "c": 7.171}, "sites": [["Pb", "4c", 0.1701, 0.25, 0.1154], ["V", "4c", 0.0274, 0.25, 0.5681], ["O", "4c", 0.1401, 0.25, 0.7284], ["O", "8d", 0.0892, 0.0084, 0.3867], ["Cl", "4c", 0.3951, 0.25, 0.447]]}}, "measured": ["Measured at 153 K: a = 10.022 Å, b = 5.287 Å and c = 7.171 Å (Sahin and Emirdag-Eanes, Zeitschrift für Kristallographie - New Crystal Structures 222, 159, 2007; COD 8102966). The relaxed volume is 1.6% larger. In the measured cell, the relaxed fractional coordinates put every atom within 0.07 Å of its measured place."], "notes_on_the_results": {"notes": ["Relaxed PbVO₃Cl: space group Pnma, 24 atoms in the primitive cell, 16.09 Å³ per atom, 5.88 g/cm³", "Neighbours: Pb has 3 O (2 at 2.45 and 1 at 2.89 Å, the nearest two 62° apart) and 4 Cl (1 at 2.79, 2 at 2.96 and 1 at 3.35 Å) [4 more O at 3.35 to 3.39 Å]. V has 5 O (1 at 1.58, 2 at 1.80 and 2 at 1.91 Å) [VO₅ square pyramid]. O1 has 1 V at 1.58 Å and 1 Pb at 2.89 Å (V–O–Pb 141°). O2 has 2 V at 1.80 and 1.91 Å (100° apart) and 1 Pb at 2.45 Å. Cl has 4 Pb (1 at 2.79, 2 at 2.96 and 1 at 3.35 Å). The shortest V–V distance is 2.85 Å and Pb–V 3.52 Å.", "The strongest bonds, judged by their lengths, form layers, and the shortest contact between those is O–Cl at 3.30 Å.", "DFT ends in this structure both from the starting structure and from a learned potential's guess. Those two relaxations were in r²SCAN, from whose result r²SCAN0 went on.", "Formation energy: −2.094 eV per atom, from fcc Pb (space group Fm-3m), bcc V (space group Im-3m), O₂ molecules and Cl₂ molecules.", "Magnetism: no moments.", "r²SCAN had relaxed the crystal to 16.10 Å³ per atom.", "Band gap (r²SCAN0): 4.31 eV, indirect, from Γ to the zone-boundary point k = (0.5, 0, 0.5). The least direct gap is 4.43 eV, at Γ. Spin–orbit coupling, which is left out, may narrow this gap. In our tests on 186 insulators with lead, pooled over methods from PBE and r²SCAN to hybrids and G₀W₀, it took 0.3 eV off the gap in the median, and up to 1.4. On this structure r²SCAN's gap is 2.48 eV, and its least direct gap is 2.56 eV. Here k is in the reciprocal axes of the conventional cell. r²SCAN0 is meant for wide gaps. In our tests, those that it put under 5 eV were 0.8 eV too wide on average."]}, "run_times": {"this_calculation": ["The learned potential PET-OMat, first guess at the structure, which DFT may not use (24 atoms): 11 s on 4 vCPUs (AMD EPYC).", "r²SCAN single point, 3 runs (24 atoms): from 9 s (18 k-points) to 20 s (36 k-points, spin-polarised) on 4 vCPUs (AMD EPYC), summing to 49 s.", "r²SCAN single point (24 atoms, 108 k-points): 7 s on 16 vCPUs (AMD EPYC).", "r²SCAN relaxation, 2 runs (24 atoms): 12 s (108 k-points, 2 steps) and 34 s (36 k-points, 9 steps) on 16 vCPUs.", "r²SCAN relaxation, 2 runs (24 atoms, 16 k-points): 11 s (3 steps) and 15 s (5 steps) on 4 vCPUs (AMD EPYC).", "r²SCAN0 relaxation (24 atoms, 18 k-points, 6 steps): 4.4 min on 16 vCPUs (AMD EPYC).", "r²SCAN single point with band energies, 2 runs (24 atoms, 36 k-points): 8 s (bands at 43 k-points) and 9 s (bands at 64 k-points) on 16 vCPUs (AMD EPYC).", "r²SCAN0 single point with band energies (24 atoms, 32 k-points, bands at 1 k-point): 37 s on 16 vCPUs (AMD EPYC).", "Together these used 1.7 vCPU-hours."]}}